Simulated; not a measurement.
{"formula": "CaPt2Sn2", "space_group": "P4/nmm", "property": "Mössbauer parameters", "of": {"nucleus": "119Sn"}, "method": {"name": "r²SCAN", "program": "dft", "known_error": "In our tests its isomer shifts missed 27 measured ones by 0.12 mm/s on average, and its splittings were typically a quarter off, and too large for tin(II)."}, "notes": ["The parameters are for atoms at rest. Velocities are for the γ ray of 23.87 keV. The splitting has the sign of eQVzz, for the excited level's tabulated quadrupole moment Q of −132 mb (Stone, IAEA, INDC(NDS)-0833, 2021). A site's number counts its element's sites in the structure's order.", "The isomer shift is against CaSnO₃ or SnO₂, from the density at the nucleus by a straight line that is fitted to the measured shifts of 27 sites. How well it ranks similar crystals hasn't been tested.", "Spin–orbit coupling is left out, which can move the gradients at and beside Pt and Sn. In our tests it moved some heavy elements' by next to nothing, and Bi's in Bi₂Se₃ by over half."], "caution": "The crystal's structure or ground state is in some doubt; see the notes after the results.", "values": {"sites": {"Sn1": {"isomer_shift_mm_per_s": 1.63, "quadrupole_splitting_mm_per_s": 0.74, "Vzz_1e21_V_per_m2": -8.88, "asymmetry": 0, "Vzz_axis": "along c"}, "Sn2": {"isomer_shift_mm_per_s": 1.61, "quadrupole_splitting_mm_per_s": 0.31, "Vzz_1e21_V_per_m2": -3.74, "asymmetry": 0, "Vzz_axis": "along c (towards a neighbouring Pt)"}}, "mean_isomer_shift_mm_per_s": 1.62}, "structure": {"origin_choice": 2, "cell": {"a": 4.557, "c": 10.754}, "sites": [["Ca", "2c", 0.25, 0.25, 0.2406], ["Pt", "2a", 0.75, 0.25, 0], ["Pt", "2c", 0.25, 0.25, 0.631], ["Sn", "2b", 0.75, 0.25, 0.5], ["Sn", "2c", 0.25, 0.25, 0.8728]], "relaxed_in": "r²SCAN", "starting_structure": "a calculated one from the Alexandria database"}, "ground_state": {"method": "r²SCAN", "program": "dft", "energy_above_hull_meV_per_atom": 51, "magnetic_order": "none"}, "notes_on_the_results": {"notes": ["By Löwdin's projections, Sn1's valence shell holds 1.40 s and 2.81 p electrons, of which the p orbital along the axis of Vzz holds 1.07 electrons, and the two across it 0.87 each on average; Sn2's valence shell holds 1.44 s and 2.91 p electrons, of which the p orbital along the axis of Vzz holds 0.96 electrons, and the two across it 0.98 each on average. These counts move charge from anions to cations, so they compare only between sites with like neighbours, and to about 0.03 electron. In our tests such counts followed large changes of a gradient, but not always those of about 10%. In a few test crystals an s electron was worth about +3.6 mm/s of shift, and a p electron −0.4.", "The remaining notes are on the crystal's structure and ground state.", "Another structure of this formula, one built by analogy with a form of CaPt₂Ge₂, in space group P2_1/m, lies 13 meV per atom below the crystal."]}, "run_times": {"this_property": ["r²SCAN single point with electric field gradients (10 atoms, 1,690 k-points): 18 s on 16 vCPUs (Intel Xeon).", "r²SCAN single point with electric field gradients (10 atoms, 784 k-points): 40 s on 4 vCPUs (Intel Xeon).", "r²SCAN single point (10 atoms, 384 k-points): 30 s on 4 vCPUs (Intel Xeon).", "Together these used 9.5 vCPU-minutes."]}}